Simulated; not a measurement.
{"formula": "SrTiN2", "space_group": "P4/nmm", "property": "Raman spectrum", "method": {"name": "harmonic modes at Γ, from force constants, Born charges and Raman tensors by perturbation theory in r²SCAN, with Placzek's formula for a powder's areas at 532 nm and 300 K, off resonance", "program": "The DFT code, with our own scripts for the modes, their symmetries and their areas", "known_error": "In our tests on 40 insulators, half of 110 measured Raman lines were met within 1.4%, and nine in ten within 7%; the line of largest area was the one that is measured strongest in 8 of 10 crystals (whose spectra we took from memory), and no efficiency was set against a measured one."}, "notes": ["Strongest means of largest area. Widths aren't calculated, and a narrow line may stand taller.", "Only a few kinds of bond are examined in naming a mode's motion, so it may also stretch others.", "The remaining notes are on the crystal's structure and ground state.", "The gap in r²SCAN is typically 20 to 30% too narrow, by our tests."], "caution": "Some of these results are doubtful; see the notes after them.", "structure": {"origin_choice": 2, "cell": {"a": 3.879, "c": 7.706}, "sites": [["Sr", "2c", 0.25, 0.25, 0.3382], ["Ti", "2c", 0.25, 0.25, 0.9133], ["N", "2a", 0.75, 0.25, 0], ["N", "2c", 0.25, 0.25, 0.6765]], "relaxed_in": "r²SCAN", "starting_structure": "a calculated one from the Materials Project"}, "values": {"lines_allowed_by_symmetry": 8, "strongest_line_cm-1": 824, "strongest_line_percent_of_area": 33, "strongest_line_efficiency_1e-9_per_cm_per_sr": 2000, "total_efficiency_1e-9_per_cm_per_sr": 5900, "lines": [{"frequency_cm-1": 113, "symmetry": "Eg", "area_percent_of_strongest": 5, "kinetic_energy_and_motion": "Sr 96%"}, {"frequency_cm-1": 164, "symmetry": "A1g", "area_percent_of_strongest": 13, "kinetic_energy_and_motion": "Sr 100%"}, {"frequency_cm-1": 245, "symmetry": "Eg", "area_percent_of_strongest": 10, "kinetic_energy_and_motion": "N 58%, Ti 38%"}, {"frequency_cm-1": 313, "symmetry": "B1g", "area_percent_of_strongest": 53, "kinetic_energy_and_motion": "N 100%"}, {"frequency_cm-1": 320, "symmetry": "A1g", "area_percent_of_strongest": 36, "kinetic_energy_and_motion": "Ti 79%, N 21%"}, {"frequency_cm-1": 363, "symmetry": "Eg", "area_percent_of_strongest": 41, "kinetic_energy_and_motion": "Ti 59%, N 41%"}, {"frequency_cm-1": 647, "symmetry": "Eg", "area_percent_of_strongest": 44, "kinetic_energy_and_motion": "N 99%; stretches Ti–N"}, {"frequency_cm-1": 824, "symmetry": "A1g", "area_percent_of_strongest": 100, "kinetic_energy_and_motion": "N 79%, Ti 21%; stretches Ti–N"}], "optical_modes_by_where_symmetry_allows_them": {"Raman": "3A1g + B1g + 4Eg", "infrared": "3A2u + 3Eu"}, "mean_electronic_permittivity": 7.26}, "ground_state": {"method": "r²SCAN", "program": "dft", "energy_above_hull_meV_per_atom": 0, "magnetic_order": "none"}, "notes_on_the_results": {"notes": ["In the vibration at 824 cm⁻¹, with the largest move of an atom taken as 0.1 Å, the first-order changes of length include −0.01 to +0.13 Å for Ti–N (1.82 to 2.05 Å long, and changing most at 1.82) and −0.10 to 0.00 Å for Sr–N (2.61 to 2.75 Å long, and changing most at 2.61).", "For the three strongest lines, the sites with at least 15% of the kinetic energy are: N2 (79%) and Ti (21%) in the A1g line at 824 cm⁻¹; N1 (100%) in the B1g line at 313 cm⁻¹; N1 (99%) in the Eg line at 647 cm⁻¹. An element's sites are numbered in the structure's order.", "With a least direct gap of only 1.18 eV in r²SCAN, the Raman strengths are rough, and in our test a gap of 1.2 eV gave ZnO the wrong strongest line. They grow fast as a gap narrows, so any error in the gap shows in them, and a laser of 2.33 eV that is near the real gap, or above it, gives other strengths, by resonance.", "A separate calculation of its harmonic spectrum, by frozen waves, found no imaginary mode at its own wavevectors."]}, "run_times": {"this_property": ["r²SCAN DFPT Γ-point phonons, permittivity and Born charges with their ground state (8 atoms, 192 k-points, further k-points of its own for the field's response): 53 s on 4 vCPUs (Intel Xeon 6975P-C).", "r²SCAN DFPT Raman tensors and χ⁽²⁾ with their ground state (8 atoms, 108 k-points, 726-point k-mesh for the density and further k-points of its own for the field's response): 76 s on 16 vCPUs (AMD EPYC).", "Together these used 24 vCPU-minutes."]}}